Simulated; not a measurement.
{"formula": "K3La2SmS6", "space_group": "C2/m", "property": "relaxed structure and formation energy", "method": {"name": "r²SCAN+rVV10", "program": "our DFT code"}, "notes": ["A learned potential took the relaxation's first steps, and DFT finished it. No distortion of lower symmetry was looked for, except any that an order of spins or orbitals brings, so the crystal may be unstable against one.", "The hull is built from a list of measured and predicted phases of these elements, in the same method. Most of those were relaxed by a learned potential and then loosely by DFT, which in a few left the potential's cell as it was.", "A label such as K1 counts that element's sites, in the structure's order.", "The formation energy is relative to bcc K, double hcp La, rhombohedral Sm and orthorhombic S₈.", "Our list of phases has no other structure of this formula, so none was compared.", "Sm is calculated as trivalent, with its 4f electrons held in the core, so their moment and levels are left out. Its PAW file is pslibrary's, regenerated with an added f projector that was set by agreement with VASP.", "Holding 4f in the core leaves false steps in formation energy from one lanthanide to the next. The energy above the hull mostly cancels these steps. A frozen 4f shell overstates the lanthanides' contraction. In our r²SCAN tests against measured cells, insulators' volumes were typically 2% too large with Pr or Nd and 1 to 2% too small with Dy to Tm, against 0.5% too large with Y, La or Lu. Sm's empty 4f level may really lie below the conduction band, and narrow the gap.", "The gap in r²SCAN+rVV10 is usually too narrow, unless a real 4f level lies inside it."], "structure": {"cell": {"a": 7.306, "b": 12.654, "c": 7.663, "beta": 108.54}, "sites": [["K", "2a", 0, 0, 0], ["K", "4g", 0, 0.3329, 0], ["La", "4h", 0, 0.1666, 0.5], ["Sm", "2d", 0, 0.5, 0.5], ["S", "4i", 0.2443, 0, 0.7106], ["S", "8j", 0.2332, 0.337, 0.7108]], "relaxed_in": "r²SCAN+rVV10", "before_relaxation": {"source": "a calculated one from the Alexandria database", "space_group": "C2/m", "cell": {"a": 7.352, "b": 12.735, "c": 7.773, "beta": 108.39}, "sites": [["K", "2a", 0, 0, 0], ["K", "4g", 0, 0.3332, 0], ["La", "4h", 0, 0.1666, 0.5], ["Sm", "2d", 0, 0.5, 0.5], ["S", "4i", 0.2423, 0, 0.7067], ["S", "8j", 0.2324, 0.3366, 0.707]]}}, "values": {"formation_energy_eV_per_atom": -2.193, "energy_above_hull_meV_per_atom": 2, "band_gap_eV": 2.82, "gap_is_direct": false, "least_direct_gap_eV": 3.01, "density_g_per_cm3": 3.65, "volume_Å3_per_atom": 27.98, "magnetic_order_without_4f_moments": "none", "dimensions_of_bonding": 3, "is_polar": false, "nearest_neighbours_Å": {"Sm–S": 2.83, "La–S": 2.9, "K–S": 3.2}, "neighbours": {"K1": "6 S (4 at 3.20 and 2 at 3.26 Å) [KS₆ octahedron, angles 80 to 100°]", "K2": "6 S (4 at 3.20 and 2 at 3.25 Å) [KS₆ octahedron, angles 80 to 98°]", "La": "6 S at 2.90 Å [LaS₆ octahedron, angles 84 to 95°]", "Sm": "6 S at 2.83 Å [SmS₆ octahedron, angles 86 to 94°]", "S1": "1 Sm at 2.83 Å, 2 La at 2.90 Å and 3 K (2 at 3.20 and 1 at 3.26 Å)", "S2": "1 Sm at 2.83 Å, 2 La at 2.90 Å and 3 K (2 at 3.20 and 1 at 3.25 Å)"}, "lowest_mixture_of_other_formulas": [{"formula": "KLaS2", "space_group": "R-3m", "share_of_atoms": 0.667, "formation_energy_eV_per_atom": -2.205, "structure_is_from": "the Materials Project"}, {"formula": "KSmS2", "space_group": "R-3m", "share_of_atoms": 0.333, "formation_energy_eV_per_atom": -2.176, "structure_is_from": "the Materials Project"}], "energy_above_that_mixture_meV_per_atom": 2}, "notes_on_the_results": {"notes": ["Through its 6 S, La shares edges with 3 La and 3 Sm. Through its 6 S, Sm shares edges with 6 La. That count leaves out K.", "No moments survive from a start with parallel spins.", "The band gap is indirect, from Γ to the zone-boundary point k = (0, 1, 0). The least direct gap lies at the zone-boundary point k = (0, 1, 0). Here k is in the reciprocal axes of the conventional cell."], "on_the_method": {"known_error": "On compounds with a large volume per atom in our tests, it missed measured formation enthalpies by 0.06 eV per atom and volumes by 1.7% on average. Its competing phases and elements may have used any of our builds. Put on one zero, their energies agreed within 0.13 meV per atom in nine of ten, but about one magnetic run in fifty ended in another state."}}, "run_times": {"relaxation_and_ground_state": ["The learned potential PET-OMat, first guess at the structure, which DFT may not use (12 atoms): 11 s on 4 vCPUs (AMD EPYC).", "Our DFT code, r²SCAN+rVV10 single point (12 atoms, 30 k-points, spin-polarised): 41 s on 4 vCPUs (Intel Xeon).", "Our DFT code, r²SCAN+rVV10 single point (12 atoms, 5×5×5 k-mesh): 10 s on 16 vCPUs (Intel Xeon).", "Our DFT code, r²SCAN+rVV10 relaxation (12 atoms, 30 k-points, 5 steps): 10 s on 16 vCPUs (Intel Xeon).", "Our DFT code, r²SCAN+rVV10 single point with band energies (12 atoms, 30 k-points, bands at 77 k-points): 14 s on 16 vCPUs (Intel Xeon).", "Our DFT code, r²SCAN+rVV10 single point with band energies (12 atoms, 30 k-points, bands at 18 k-points): 61 s on 4 vCPUs (Intel Xeon).", "Together these used 17 vCPU-minutes."]}}